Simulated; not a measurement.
{"formula": "Pd9Al2Sn", "space_group": "P4/mmm", "property": "Mössbauer parameters", "of": {"nucleus": "119Sn"}, "method": {"name": "r²SCAN", "program": "dft", "known_error": "In our tests its isomer shifts missed 27 measured ones by 0.12 mm/s on average, and its splittings were typically a quarter off, and too large for tin(II)."}, "notes": ["The parameters are for atoms at rest. Velocities are for the γ ray of 23.87 keV. The splitting has the sign of eQVzz, for the excited level's tabulated quadrupole moment Q of −132 mb (Stone, IAEA, INDC(NDS)-0833, 2021).", "The isomer shift is against CaSnO₃ or SnO₂, from the density at the nucleus by a straight line that is fitted to the measured shifts of 27 sites. How well it ranks similar crystals hasn't been tested.", "Spin–orbit coupling is left out, which can move the gradients at and beside Sn. In our tests it moved some heavy elements' by next to nothing, and Bi's in Bi₂Se₃ by over half."], "structure": {"cell": {"a": 3.927, "c": 11.688}, "sites": [["Pd", "1a", 0, 0, 0], ["Pd", "2e", 0, 0.5, 0.5], ["Pd", "2g", 0, 0, 0.3377], ["Pd", "4i", 0, 0.5, 0.1759], ["Al", "2h", 0.5, 0.5, 0.3382], ["Sn", "1c", 0.5, 0.5, 0]], "relaxed_in": "r²SCAN", "starting_structure": "a calculated one from the Alexandria database"}, "values": {"sites": {"Sn": {"isomer_shift_mm_per_s": 1.7, "quadrupole_splitting_mm_per_s": -0.14, "Vzz_1e21_V_per_m2": 1.65, "asymmetry": 0, "Vzz_axis": "along c"}}}, "ground_state": {"method": "r²SCAN", "program": "dft", "energy_above_hull_meV_per_atom": 40, "magnetic_order": "none"}, "notes_on_the_results": {"notes": ["At Sn, a coarser mesh of k-points changes the quadrupole splitting by 0.01 mm/s.", "By Löwdin's projections, Sn's valence shell holds 1.41 s and 2.48 p electrons, of which the p orbital along the axis of Vzz holds 0.82 electrons, and the two across it 0.83 each on average. These counts move charge from anions to cations, so they compare only between sites with like neighbours, and to about 0.03 electron. In our tests an imbalance of under 0.2 electron followed the gradient poorly. In a few test crystals an s electron was worth about +3.6 mm/s of shift, and a p electron −0.4."]}, "run_times": {"this_property": ["r²SCAN single point with electric field gradients (12 atoms, 1,024 k-points): 14 s on 16 vCPUs (AMD EPYC).", "r²SCAN single point with electric field gradients (12 atoms, 486 k-points): 25 s on 4 vCPUs (AMD EPYC).", "r²SCAN single point (12 atoms, 486 k-points): 34 s on 4 vCPUs (AMD EPYC).", "Together these used 7.7 vCPU-minutes."]}}